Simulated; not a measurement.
{"formula": "Nb2CrB2", "space_group": "P4/mbm", "property": "orbital make-up of the electronic states", "method": {"name": "r²SCAN, with Löwdin's projections of the states", "program": "our DFT code", "known_error": "In our tests on 61 crystals, our DFT code and VASP agreed within 0.05 eV on a centre and 1 point on a share nine times in ten, but another choice of orbitals often changes a share by 10 to 60% of itself, and typically moves a centre by 0.1 eV, or by 0.3 for an early metal's d and 0.7 for a metal's p."}, "notes": ["Our DFT code projects the states on free atoms' orbitals, made orthogonal by Löwdin's method, and our own script averages over energy, so counts and shares are approximate.", "A shell's centre is the mean energy of the middle 80% of its filled states, over all its element's atoms, and its marks are the means around their 10% and 90% points. Its count includes its share of the bonds, so a formally empty shell has one too.", "Energies are from the Fermi level, and states are counted down to −17 eV. A shell may have gaps between its marks, so its centre is a mean and needn't be a level. Weight in a distant band can pull a mark far out, and the centre too.", "Densities of states are of both spins, and are converged to about 5%, except beside narrow peaks and in dips. Those at the Fermi level are averaged over about 0.1 eV, so beside a steep edge they take in its tail.", "The rest of the states lies in shells that aren't named, such as most elements' outer s, or in no orbital, as between the atoms. Most metals' empty p shells aren't projected on, so their neighbours' counts and shares take in part of that weight.", "The remaining notes are on the crystal's structure and ground state.", "r²SCAN puts the magnetic metals Cr, Fe and Co too low in energy beside many of their compounds, so one that has been made can seem unstable, most of all where that element is among its competing phases."], "caution": "The crystal's structure or ground state is in some doubt; see the notes after the results.", "structure": {"cell": {"a": 5.936, "c": 3.24}, "sites": [["Nb", "4g", 0.181, 0.681, 0], ["Cr", "2b", 0, 0, 0.5], ["B", "4h", 0.39, 0.89, 0.5]], "relaxed_in": "r²SCAN", "starting_structure": "a calculated one from the Materials Project"}, "values": {"filled_shells": {"Nb 4d": {"electrons_per_atom": 4.1, "centre_eV": -3.15, "lower_mark_eV": -6.8, "upper_mark_eV": -1.2}, "Cr 3d": {"electrons_per_atom": 5.1, "centre_eV": -1.91, "lower_mark_eV": -4.2, "upper_mark_eV": -0.6}, "B 2p": {"electrons_per_atom": 2.5, "centre_eV": -3.71, "lower_mark_eV": -6.9, "upper_mark_eV": -1.8}}, "states_at_the_fermi_level_per_eV_per_atom": 0.27, "mean_states_per_eV_per_atom_in_ranges_from_the_fermi_level": {"−1.5 to 0 eV": 0.5, "−0.3 to 0 eV": 0.31, "0 to 0.3 eV": 0.25, "0 to 1.5 eV": 0.56}, "shares_at_the_fermi_level_percent": {"Cr 3d": 51, "Nb 4d": 33, "B 2p": 12, "the rest": 4}, "states_at_the_fermi_level_per_eV_per_atom_of_its_element": {"Nb 4d": 0.22, "Cr 3d": 0.69, "B 2p": 0.078}}, "ground_state": {"method": "r²SCAN", "program": "our DFT code", "energy_above_hull_meV_per_atom": 23, "magnetic_order": "ferromagnetic", "kind_of_order_is_decided_in_this_method": false}, "notes_on_the_results": {"notes": ["Within 1.5 eV of the Fermi level the density of states, per eV and atom and averaged over about 0.1 eV, is highest (1.07) at +1.45 eV. Within 1.5 eV of the Fermi level it is lowest (0.25) at +0.15 eV.", "The remaining notes are on the crystal's structure and ground state.", "The magnetic order is undecided, since the lowest states are too close to rank with confidence. DFT often gives a metal weak moments that the real one lacks, so this one's may not be real."]}, "run_times": {"this_property": ["Our DFT code, r²SCAN single point with density of states (10 atoms, 396 k-points, 2,420-point k-mesh for the density of states, spin-polarised): 24 s on 16 vCPUs (AMD EPYC)."]}}